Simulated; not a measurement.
{"property": "how strain changes a point defect's energies", "host": "WC-type TaN", "formula": "TaN", "defect": "Mg on a site of Ta", "symbol": "Mg_Ta", "method": "Plane-wave PAW DFT, in a supercell of 96 sites with 5×5×4 k-points, Methfessel–Paxton smearing of 0.2 eV and the defect's own symmetry, at 0 K and without vibrations, dispersion or spin–orbit coupling. It started on that site and was rattled and relaxed, and no other site was searched. PBEsol relaxed the atoms to 0.005 eV/Å without strain, and to 0.01 at each strain of the series. r²SCAN and RPBE each moved the atoms again, without strain. Each method has its own lattice and elastic constants, and its cutoff's middle is 510 eV in PBEsol, 570 eV in r²SCAN and 510 eV in RPBE. Each relaxed cell was searched for lower electronic states of that symmetry. A strained one starts from the unstrained structure and magnetic order, so another form may come lower under strain. Dipoles come from the stress less the perfect supercell's, averaged over the defect's own symmetry.", "known_error": "On about 4×4×4 k-points the main method (PBEsol, or RPBE in Fe, Co and Ni) missed 63 measured volumes of solutes and vacancies in elemental metals by just over 25% of their mean size on average, with every clear sign right, which narrowly fails a mark that was set beforehand. It was worst in iron and for both vacancies that were checked, whose contractions came out about twice the measured ones. No compound was checked. The series' departures from straight lines depend on the k-mesh, and are unsure.", "definitions": "Strain and stress are positive in tension. The conventional cell's a lies along x and its b in the plane of x and y, and tensors are listed as xx, yy, zz, yz, xz and xy. The elastic dipole is minus the formation energy's slope in the strain, with the atoms' chemical potentials fixed. The relaxation volume is that energy's slope in the pressure, where 1 Å³ is 6.24 meV/GPa. It's the crystal's change of volume at a fixed number of sites. An atom's listed neighbours are only its nearest, and may leave out bonds that are over about a tenth longer. Under biaxial strain the crystal is a film on the named plane with a free face, and under uniaxial stress a bar along the named direction with free sides, both by linear elasticity.", "notes": ["In this host the slopes under biaxial strain or uniaxial stress may depend on the k-mesh. In three of eight repeats on a finer k-mesh in non-cubic metals, a single defect's slope under biaxial strain or uniaxial stress moved by 12 to 17%, while its volume held."], "host_crystal": {"space_group": "P-6m2", "a_b_c_Å": {"PBEsol": [2.924, 2.924, 2.871], "r²SCAN": [2.936, 2.936, 2.885], "RPBE": [2.964, 2.964, 2.913]}, "volume_per_atom_Å3": {"PBEsol": 10.63, "r²SCAN": 10.77, "RPBE": 11.08}, "bulk_modulus_GPa": {"PBEsol": 359, "r²SCAN": 356, "RPBE": 319}, "elastic_constants_in_PBEsol_GPa": {"C11": 666, "C12": 216, "C13": 156, "C33": 852, "C44": 254, "C66": 225}}, "structure_in_PBEsol": {"point_group_within_0.04_Å": "-6m2", "in_words": "One Mg has 6 N at 2.26 Å, and lies on a site of Ta, which in the perfect crystal has 6 neighbours at a mean 2.22 Å.", "nearest_atoms_Å": ["Mg 0.00 0.00 0.00", "N 0.00 1.72 -1.47", "N 1.49 -0.86 -1.47", "N -1.49 -0.86 -1.47", "N 0.00 1.72 1.47", "N 1.49 -0.86 1.47", "N -1.49 -0.86 1.47"]}, "change_in_the_cell's_moment_μB": {"PBEsol": 0.0, "r²SCAN": 2.4, "RPBE": 1.8}, "guest's_moment_μB": {"PBEsol": 0.0, "r²SCAN": 0.1, "RPBE": 0.1}, "Bader_charges_and_volumes_in_PBEsol": "Mg +1.65 e and 4.7 Å³; the perfect host's N -1.57 e and 9.6 Å³; the perfect host's Ta +1.57 e and 11.6 Å³", "elastic_dipole_eV": {"PBEsol": [1.5, 1.5, -5.9, 0.0, 0.0, 0.0], "r²SCAN": [2.0, 2.0, -7.5, 0.0, 0.0, 0.0], "RPBE": [2.2, 2.2, -5.1, 0.0, 0.0, 0.0]}, "relaxation_volume_Å3": {"PBEsol": -0.3, "r²SCAN": -0.4, "RPBE": 0.0}, "slopes_of_the_formation_energy": {"meV_per_%_of_biaxial_strain": {"(0 0 1)": {"PBEsol": -51, "r²SCAN": -65, "RPBE": -61}}, "meV_per_%_of_strain_under_uniaxial_stress": {"[1 0 0]": {"PBEsol": -18, "r²SCAN": -23, "RPBE": -22}}}, "agreement_of_the_methods": "Each of the defect's volumes and slopes has 3 methods. Of the 2 that aren't close to zero, they agree on every sign, and their range is a median 21% of the largest size.", "series_in_PBEsol": {"hydrostatic_pressure": {"volume_change_%": [-1.5, 0.0, 1.5], "pressure_GPa": [5.57, 0.0, -5.19], "defect": {"change_in_formation_energy_meV": [-16, 0, 4], "mean_distance_from_Mg_to_its_6_nearest_N_Å": [2.247, 2.263, 2.28]}}, "biaxial_strain_on_(0 0 1)": {"strain_%": [-2.0, -1.0, 0.0, 1.0, 2.0], "stress_GPa": [-17.87, -8.59, 0.0, 7.93, 15.24], "volume_change_per_unit_strain": 1.63, "defect": {"change_in_formation_energy_meV": [60, 41, 0, -62, -144], "mean_distance_from_Mg_to_its_6_nearest_N_Å": [2.236, 2.25, 2.263, 2.278, 2.293]}}, "uniaxial_stress_along_[1 0 0]": {"strain_%": [-1.0, 0.0, 1.0], "stress_GPa": [-6.01, 0.0, 5.63], "volume_change_per_unit_strain": 0.58, "defect": {"change_in_formation_energy_meV": [20, 0, -17], "mean_distance_from_Mg_to_its_6_nearest_N_Å": [2.258, 2.263, 2.268]}}}, "run_times": ["PBEsol relaxation, in the DFT code (96 atoms): 58 s on 32 vCPUs (Intel Xeon).", "PBEsol relaxation and search for lower states of the perfect supercell, in the DFT code (96 atoms): 102 s on 32 vCPUs (AMD EPYC).", "PBEsol relaxation and search for lower states, in the DFT code (96 atoms): 746 s on 32 vCPUs (AMD EPYC).", "PBEsol relaxations and searches for lower states under strain of the perfect supercell, in the DFT code, 3 runs (96 atoms): 244 to 500 s each on 32 vCPUs (AMD EPYC).", "PBEsol relaxations and searches for lower states under strain, in the DFT code, 3 runs (96 atoms): 1,194 to 2,350 s each on 32 vCPUs (AMD EPYC, Intel Xeon).", "r²SCAN relaxation and search for lower states of the perfect supercell, in the DFT code (96 atoms): 177 s on 32 vCPUs (AMD EPYC).", "r²SCAN relaxation and search for lower states, in the DFT code (96 atoms): 2,313 s on 32 vCPUs (Intel Xeon).", "RPBE relaxation and search for lower states of the perfect supercell, in the DFT code (96 atoms): 99 s on 32 vCPUs (AMD EPYC).", "RPBE relaxation and search for lower states, in the DFT code (96 atoms): 1,929 s on 32 vCPUs (Intel Xeon)."]}